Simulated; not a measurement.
{"formula": "BaSrSb", "space_group": "F-43m", "property": "Mössbauer parameters", "of": {"nucleus": "121Sb"}, "method": {"name": "r²SCAN+rVV10", "program": "dft", "known_error": "In our tests its isomer shifts missed 16 measured ones by 0.5 mm/s on average, and its quadrupole couplings missed 83 measured ones of various elements, three of them Sb's, by 10% in the median."}, "notes": ["The parameters are for atoms at rest. Velocities are for the γ ray of 37.13 keV.", "The isomer shift is against InSb, from the density at the nucleus by a straight line that is fitted to the measured shifts of 16 sites. In our tests that line put InSb itself at +0.47 mm/s, and not at zero. How well it ranks similar crystals hasn't been tested.", "The values leave out spin–orbit coupling."], "caution": "The crystal's structure or ground state is in some doubt; see the notes after the results.", "structure": {"cell": {"a": 8.006}, "sites": [["Ba", "4a", 0, 0, 0], ["Sr", "4b", 0.5, 0.5, 0.5], ["Sb", "4c", 0.25, 0.25, 0.25]], "relaxed_in": "r²SCAN+rVV10", "starting_structure": "a calculated one from the Open Quantum Materials Database"}, "values": {"sites": {"Sb": {"isomer_shift_mm_per_s": 1.32, "quadrupole_coupling_mm_per_s": 0}}}, "ground_state": {"method": "r²SCAN+rVV10", "program": "dft", "energy_above_hull_meV_per_atom": 98, "magnetic_order": "none"}, "notes_on_the_results": {"notes": ["By Löwdin's projections, Sb's valence shell holds 1.49 s and 3.97 p electrons. These counts move charge from anions to cations, so they compare only between sites with like neighbours, and to about 0.03 electron. In a few test crystals an s electron was worth about −19 mm/s of shift, and a p electron +1.", "The remaining notes are on the crystal's structure and ground state.", "The crystal lies 98 meV per atom above another structure of this formula, one from our own calculations in space group I4/mmm."]}, "run_times": {"this_property": ["r²SCAN+rVV10 single point with electric field gradients, 2 runs (3 atoms): 28 s (15×15×15 k-mesh) and 46 s (20×20×20 k-mesh) on 4 vCPUs (Intel Xeon).", "r²SCAN+rVV10 single point (3 atoms, 12×12×12 k-mesh): 24 s on 4 vCPUs (Intel Xeon).", "Together these used 6.5 vCPU-minutes."]}}